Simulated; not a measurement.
{"guest": "B", "face": "NiSi₂(111)", "about": "B on the face and between the atoms under it. That bears on whether it gathers at the face of a growing film of NiSi2, or is buried in it. The face was cut from the crystal with a = 5.44 Å, with Si outermost.", "coverage": "1 B atom in the cell, or 2.0 on each nm²", "method": "Plane-wave PAW DFT in VASP 6.6.1, with its usual datasets at 450 eV. rev-vdW-DF2 made the structures, from the proposals of the learned potential PET-MAD. RPBE, BEEF-vdW and r²SCAN+rVV10 are single points on those, with all lengths scaled to each one's own lattice. The face is an ideal one, in a small cell with no other defect, and energies are electronic unless they say otherwise. The slab is Ni16Si32, 10.9 Å thick with its lowest 16 atoms held, in a cell of 0.51 nm² by 24.5 Å. Its k-mesh is 3×3 for structures and 5×5 for energies, which are extrapolated from a Gaussian smearing of 0.2 eV, and have a dipole correction. The slab's runs have no spin, and each state was tested for a magnet from one start in rev-vdW-DF2. Against rev-vdW-DF2's, lengths are +0.8% in RPBE, +0.3% in BEEF-vdW, -1.0% in r²SCAN+rVV10. A depth is measured from the surface that a ball of radius 4 Å traces as it rolls over the film's nuclei. An atom is on the face where that is negative, shallow down to 2.58 Å, and deep from there to 5.16 Å.", "search": "PET-MAD relaxed 88 starts of the atom, on the face and under it, and found 15 minima that leave the other atoms on their sites. DFT relaxed the lowest few of each zone, and also started in up to three shallow holes where PET-MAD has no minimum. A zone's state is the lowest that ended there. Any structure in which whole planes of the film had slid was set aside, even if lower, since these values are for the unfaulted film. PET-MAD then tried 85 bands between near minima, and 48 pushes of the atom. A top is the highest saddle that DFT converged on the lowest route that was found between two states, and was followed down on both sides. A route may begin at any site on the face whose depth is less than −0.8 Å, since moves along the face are taken to be easier. A lower state or route may exist, and a hop this near the face needn't have the bulk's barrier. Last, as a test, each buried state with a film atom over 0.6 Å off its clean site was shaken at random, by about 0.08 Å an atom, and relaxed again. One such shake can miss an unstable state.", "known_errors": ["Our check against measurements, mostly quoted ones, had only lone atoms in pure metals, with no halogen and only two on a lattice site. It added the interstitials' zero-point energies. For the deepest H's energy against the enthalpy of solution in the bulk, in 14 cases (H), rev-vdW-DF2 was off by a mean 0.11 eV (24% of their mean size), and by 21% in the changes between them, which met our mark. The first figure is 42% in RPBE, 52% in BEEF-vdW and 23% in r²SCAN+rVV10. For the face's state against the deepest, beside the enthalpy of segregation, in 15 cases (C, S, Si and H), rev-vdW-DF2 was off by a mean 0.29 eV (23% of their mean size), and by 56% in the changes between them, which missed our mark. The first figure is 25% in RPBE, 25% in BEEF-vdW and 30% in r²SCAN+rVV10. Those on a lattice site were off by 0.70 eV (50%) and 0.75 eV (79%), against measurements that we had marked beforehand as weak.", "For the barriers against measured ones, most of which are of diffusion in the bulk and were set beside the inner hop's, in 15 cases (C, H, N and O), rev-vdW-DF2 was off by a mean 0.24 eV (18% of their mean size), and by 34% in the changes between them, which missed our mark. The first figure is 17% in RPBE, 19% in BEEF-vdW and 19% in r²SCAN+rVV10.", "In random samples, the differences between a case's states and tops moved by a mean 0.01 eV (1% of their mean size) and at most 0.10 eV, in 174 cases, with two more k-points each way in rev-vdW-DF2. Lone atoms' formation energies then moved by a mean 0.01 eV (1% of their mean size) and at most 0.14 eV, in 171 cases. The Bader charges' grid wasn't tested.", "Our DFT code, a second code with its own datasets, differed on the energies between states and tops by a mean 0.02 eV (1% of their mean size) and at most 0.14 eV, in 122 cases, and in r²SCAN+rVV10 by a mean 0.02 eV (1% of their mean size) and at most 0.15 eV, in 122 cases. It didn't repeat the formation energies.", "On lattice sites, a larger slab moved those differences in rev-vdW-DF2 by a mean 0.11 eV (13% of their mean size) and at most 0.53 eV, in 18 cases, and the formation energies by a mean 0.09 eV (5% of their mean size) and at most 0.59 eV, in 20 cases.", "Between the atoms, a larger slab moved those differences in rev-vdW-DF2 by a mean 0.08 eV (4% of their mean size) and at most 0.37 eV, in 9 cases, and the formation energies by a mean 0.05 eV (4% of their mean size) and at most 0.20 eV, in 9 cases.", "With three times the starts, on the same potential, 1 of 119 states and 1 of 15 tops were new or over 0.05 eV lower."], "states": {"on the face": {"formation_energy_eV": {"from": "BH3 less 3/2 H2, in the gas", "rev-vdW-DF2": 0.83, "RPBE": 1.07, "BEEF-vdW": 0.98, "r²SCAN+rVV10": 0.96, "range": "0.24 eV, 25% of their mean size", "signs": "agree"}, "in_rev-vdW-DF2": {"depth_Å": -1.14, "height_over_the_clean_face's_outermost_atoms_Å": 0.9, "nearest_neighbours_Å": {"Ni": [2.06], "Si": [2.09, 2.09, 2.09]}, "bader_charge_e": -0.84, "largest_move_of_a_film_atom_Å": 0.44, "strain_energy_of_the_film_without_its_guests_on_the_structures_mesh_eV": 1.18, "wavenumbers_cm-1": "453 455 496", "it_and_its_neighbours_Å": "B 0.00 0.00 0.90; Ni 0.00 0.00 -1.16; Si 0.00 1.98 0.24; Si 1.71 -0.99 0.24; Si -1.71 -0.99 0.24"}}, "shallow": {"formation_energy_eV": {"from": "BH3 less 3/2 H2, in the gas", "rev-vdW-DF2": 1.28, "RPBE": 1.48, "BEEF-vdW": 1.4, "r²SCAN+rVV10": 1.68, "range": "0.40 eV, 27% of their mean size", "signs": "agree"}, "energy_over_that_on_the_face_eV": {"rev-vdW-DF2": 0.45, "RPBE": 0.41, "BEEF-vdW": 0.42, "r²SCAN+rVV10": 0.72, "range": "0.31 eV, 62% of their mean size", "signs": "agree"}, "in_rev-vdW-DF2": {"depth_Å": 1.19, "height_over_the_clean_face's_outermost_atoms_Å": -1.23, "nearest_neighbours_Å": {"Ni": [1.91], "Si": [1.99, 2.1, 2.1, 2.14]}, "bader_charge_e": -1.32, "largest_move_of_a_film_atom_Å": 1.29, "strain_energy_of_the_film_without_its_guests_on_the_structures_mesh_eV": 2.38, "wavenumbers_cm-1": "416 458 683", "it_and_its_neighbours_Å": "B 0.00 0.00 -1.23; Ni -0.80 0.46 0.45; Si -0.31 0.18 -3.19; Si 1.64 1.29 -1.49; Si -0.30 -2.07 -1.49; Si 1.44 -0.83 0.12"}}, "deep": {"formation_energy_eV": {"from": "BH3 less 3/2 H2, in the gas", "rev-vdW-DF2": 1.99, "RPBE": 2.19, "BEEF-vdW": 2.1, "r²SCAN+rVV10": 2.55, "range": "0.56 eV, 25% of their mean size", "signs": "agree"}, "energy_over_that_on_the_face_eV": {"rev-vdW-DF2": 1.16, "RPBE": 1.12, "BEEF-vdW": 1.12, "r²SCAN+rVV10": 1.59, "range": "0.47 eV, 38% of their mean size", "signs": "agree"}, "in_rev-vdW-DF2": {"depth_Å": 3.58, "height_over_the_clean_face's_outermost_atoms_Å": -3.94, "nearest_neighbours_Å": {"Si": [1.87, 2.09, 2.09], "Ni": [2.02]}, "bader_charge_e": -1.14, "largest_move_of_a_film_atom_Å": 0.96, "strain_energy_of_the_film_without_its_guests_on_the_structures_mesh_eV": 1.8, "wavenumbers_cm-1": "323 415 770", "it_and_its_neighbours_Å": "B 0.00 0.00 -3.94; Si -0.90 -0.52 -2.39; Ni 1.74 1.00 -3.80; Si -0.32 1.95 -4.64; Si 1.52 -1.26 -4.64"}}}, "barriers": {"rates": "By transition-state theory for one atom, at kT/h over the highest in free energy of the top and the two states, with no tunnelling or count of equivalent paths. Only that atom vibrates, harmonically and as in rev-vdW-DF2, with modes under 50 cm⁻¹ raised to that. At a top it has the two modes across its own motion.", "°C": [200, 300, 400], "from the face to the shallow state": {"route": "PET-MAD's route has 3 saddles, of which DFT tried the highest 2. DFT tried the tops of 3 routes.", "inward": {"barrier_eV": {"rev-vdW-DF2": 0.8, "RPBE": 0.72, "BEEF-vdW": 0.74, "r²SCAN+rVV10": 1.16, "range": "0.44 eV, 51% of their mean size"}, "rev-vdW-DF2_zero_point_change_to_the_top_eV": -0.02, "rev-vdW-DF2_prefactor_at_300_°C_per_s": "7.5e+12", "log10_rate_constant_per_s": {"rev-vdW-DF2": [4.6, 6.0, 7.1], "RPBE": [5.4, 6.7, 7.6], "BEEF-vdW": [5.2, 6.6, 7.5], "r²SCAN+rVV10": [0.7, 2.9, 4.4], "range": [4.7, 3.8, 3.2]}}, "outward": {"no_single_barrier_or_rate": "In rev-vdW-DF2 on the structures' mesh, the route passes a minimum 0.25 eV under this state, at a depth of 0.5 Å, from which it has to climb 0.51 eV. That minimum would hold the atom, and the top's height wouldn't give the time that this way takes.", "top_over_this_state_eV": {"rev-vdW-DF2": 0.34, "RPBE": 0.31, "BEEF-vdW": 0.32, "r²SCAN+rVV10": 0.44, "range": "0.13 eV, 37% of their mean size"}}, "top_in_rev-vdW-DF2": {"depth_Å": 0.5, "height_over_the_clean_face's_outermost_atoms_Å": -0.93, "nearest_neighbours_Å": {"Ni": [1.96], "Si": [2.03, 2.13, 2.16, 2.16, 2.31]}, "bader_charge_e": -1.29, "largest_move_of_a_film_atom_Å": 1.43, "strain_energy_of_the_film_without_its_guests_on_the_structures_mesh_eV": 2.7, "wavenumbers_cm-1": "418 655", "it_and_its_neighbours_Å": "B 0.00 0.00 -0.93; Ni -0.77 1.59 -0.08; Si -0.31 -1.94 -1.45; Si -0.28 0.32 -3.02; Si 1.73 -0.77 0.11; Si 1.43 1.58 -1.30; Si -2.04 -0.41 0.06"}, "minima_on_its_two_sides_in_rev-vdW-DF2": {"outer": {"is": "on the face", "depth_Å": -0.23, "eV_against_the_top_on_the_structures_mesh": -0.25}, "inner": {"is": "with one of the film's atoms moved by over 1.5 Å", "depth_Å": 0.55, "eV_against_the_top_on_the_structures_mesh": -0.51}}}, "from the shallow state to the deep state": {"route": "PET-MAD's route has 4 saddles, of which DFT tried the highest 4. DFT tried the tops of 2 routes.", "inward": {"no_single_barrier_or_rate": "In rev-vdW-DF2 on the structures' mesh, the route passes a minimum 0.17 eV under this state, at a depth of 1.8 Å, from which it has to climb 1.05 eV. That minimum would hold the atom, and the top's height wouldn't give the time that this way takes.", "top_over_this_state_eV": {"rev-vdW-DF2": 0.9, "RPBE": 0.84, "BEEF-vdW": 0.84, "r²SCAN+rVV10": 1.07, "range": "0.23 eV, 25% of their mean size"}}, "outward": {"no_single_barrier_or_rate": "In rev-vdW-DF2 on the structures' mesh, the route passes a minimum 0.85 eV under this state, at a depth of 1.8 Å, from which it has to climb 0.70 eV. That minimum would hold the atom, and the top's height wouldn't give the time that this way takes.", "top_over_this_state_eV": {"rev-vdW-DF2": 0.19, "RPBE": 0.13, "BEEF-vdW": 0.14, "r²SCAN+rVV10": 0.2, "range": "0.07 eV, 42% of their mean size"}}, "top_in_rev-vdW-DF2": {"depth_Å": 2.21, "height_over_the_clean_face's_outermost_atoms_Å": -2.83, "nearest_neighbours_Å": {"Si": [1.89, 2.05, 2.12], "Ni": [2.06, 2.33]}, "bader_charge_e": -1.18, "largest_move_of_a_film_atom_Å": 0.72, "strain_energy_of_the_film_without_its_guests_on_the_structures_mesh_eV": 1.7, "wavenumbers_cm-1": "445 686", "it_and_its_neighbours_Å": "B 0.00 0.00 -2.83; Si -1.17 1.49 -2.75; Si 0.97 -0.32 -4.61; Ni -1.01 -1.48 -3.85; Si -1.04 -1.22 -1.44; Ni 0.91 1.94 -3.74"}, "minima_on_its_two_sides_in_rev-vdW-DF2": {"outer": {"is": "with one of the film's atoms moved by over 1.5 Å", "depth_Å": 1.8, "eV_against_the_top_on_the_structures_mesh": -1.05}, "inner": {"is": "deep", "depth_Å": 3.15, "eV_against_the_top_on_the_structures_mesh": -0.21}}}}, "doubts": ["Some of these results are doubtful; see the notes after them."], "notes_on_the_results": {"doubts": ["The shallow state has one of the film's atoms 1.3 Å off its site, so its energy includes that rearrangement.", "The shallow state isn't the lowest that was found. A structure with one of the film's atoms moved by over 1.5 Å lies 0.75 eV lower, in rev-vdW-DF2 on the structures' mesh, and such structures weren't sought for themselves.", "The top before the shallow state may be too high, as another route couldn't be settled in DFT. Its proposed saddle didn't converge.", "The top before the shallow state has a minimum on its inner side that lies 0.25 eV under that side's state, so the barrier from there is that much higher.", "The top before the shallow state is mainly a motion of other atoms than the one that goes in, so its prefactors are rough.", "The top before the deep state has a minimum on its outer side that lies 0.17 eV under that side's state, so the barrier from there is that much higher."]}, "run_times": ["rev-vdW-DF2 single points on a crystal at several volumes in VASP (3 atoms): 471 s on 16 vCPUs (AMD EPYC).", "RPBE single points on a crystal at several volumes in VASP (3 atoms): 51 s on 16 vCPUs (AMD EPYC).", "BEEF-vdW single points on a crystal at several volumes in VASP (3 atoms): 430 s on 16 vCPUs (AMD EPYC).", "r²SCAN+rVV10 single points on a crystal at several volumes in VASP (3 atoms): 172 s on 16 vCPUs (AMD EPYC).", "a search with the learned potential PET-MAD, 6 runs (48 to 49 atoms): 19 to 4,766 s each on 16 vCPUs (AMD EPYC, Intel Xeon).", "rev-vdW-DF2 relaxation of a slab in VASP, with the learned potential PET-MAD choosing the steps, 18 runs (48 to 49 atoms): 220 to 2,579 s each on 16 vCPUs (AMD EPYC, Intel Xeon).", "rev-vdW-DF2 single point on a slab in VASP, with Bader's charges by critic2, 7 runs (48 to 49 atoms): 261 to 517 s each on 16 vCPUs (AMD EPYC, Intel Xeon).", "RPBE, BEEF-vdW and r²SCAN+rVV10 single points on a slab in VASP, 6 runs (48 to 49 atoms): 1,200 to 2,289 s each on 16 vCPUs (AMD EPYC, Intel Xeon).", "rev-vdW-DF2 test for spin in VASP (48 atoms): 600 s on 16 vCPUs (AMD EPYC).", "rev-vdW-DF2 test for spin, force constants of a guest, and single point without it in VASP, 5 runs (49 atoms): 1,133 to 4,479 s each on 16 vCPUs (AMD EPYC, Intel Xeon).", "rev-vdW-DF2 search for a saddle in VASP, with the learned potential PET-MAD choosing the steps, 10 runs (49 atoms): 479 to 1,211 s each on 16 vCPUs (AMD EPYC, Intel Xeon).", "rev-vdW-DF2 band between two minima in VASP, with the learned potential PET-MAD choosing the steps, 3 runs (49 atoms): 1,069 to 6,753 s each on 32 vCPUs (AMD EPYC, Intel Xeon).", "rev-vdW-DF2 relaxations from a saddle's two sides in VASP, with the learned potential PET-MAD choosing the steps, 2 runs (49 atoms): 1,089 to 2,634 s each on 16 vCPUs (AMD EPYC).", "rev-vdW-DF2 relaxation of a molecule, and its single points in four functionals, in VASP, 2 runs (2 to 4 atoms): 132 to 462 s each on 16 vCPUs (AMD EPYC)."]}